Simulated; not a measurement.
{"material": "Sc₅Si₃ on InGaAs₂(001)", "family": "metallic compounds on III–V and II–VI semiconductors", "design": {"semiconductor": "InGaAs2", "face": "(001)", "contact": "Sc5Si3"}, "name": "Sc₅Si₃ on InGaAs₂(001)", "semiconductor": "InGaAs2", "semiconductor_face": "(001)", "contact": "Sc5Si3", "contact_structure": "Mn₅Si₃ type", "contact_space_group": "P6_3/mcm", "spin": "none, so any magnetic order is left out", "terminating_element": null, "segregated_element": null, "method": "Periodic cells of alternating semiconductor and contact, each with two interfaces and its own orientation of the contact, which takes the strain. The learned potential PET-MAD chose each cell's endings and arrangement. Our DFT code then relaxed all but the semiconductor's middle in r²SCAN (PAW, 480 eV). A barrier joins r²SCAN's Fermi level to the bulk's HSE06 band edges through the electrostatic potential in that middle, with spin–orbit coupling in the valence edge. It and the interface energy are means of the cell's two interfaces. The interface energy is against the bulk semiconductor and the strained contact, whose strain energy is the learned potential's, at the chemical potentials given, which are in the middle of any range that is left free, and against the pure element for any added atoms. That with no reservoir has each cell at the potentials that favour it least, of those that the two crystals allow with the difference between the two mixed elements held as given. A relaxation has settled once its forces are under 0.12 eV/Å and the next step promises under 0.03 eV, or once they are under 0.35 eV/Å and two steps have gained under 0.03 eV.", "check_against_measurements": {"summary": "This method failed its comparison with measurements on such contacts. Against 47 published barriers of cleanly laid contacts on III–V crystals, nearly all pure metals and two on an antimony-covered face, it was 0.30 eV off (root mean square), and 0.19 eV too low on average. The difference between two contacts on one crystal was 0.22 eV off, which is worse than the 0.17 eV of predicting none, though the difference between two semiconductors under one metal did beat that. These compounds, the ordered alloys and interface energies are unchecked. So these values are this method's, and aren't known to be a real contact's.", "properties": {}}, "notes": ["arsenic's chemical potential is against its layers as r²SCAN relaxed them, which lie much further apart than in grey arsenic", "every interface is clean and at 0 K; the search lets the outer 3 to 4 Å of each crystal mix, which for a reactive metal can take up most or all of the contact, as that may be only 11 Å thick", "the search is short and can miss the lowest arrangement, and the barriers have no image lowering or band bending", "the k-mesh is shifted to leave out the zone's centre, so states at a band's very edge aren't sampled; a negative barrier means that the Fermi level lies in the band, and its size is rough", "VASP supplied the band edges' small steps from the k-mesh to the true extrema, and the spin–orbit shift", "the two mixed elements' chemical potentials differ as the energies of formation of InAs and GaAs do, or as nearly as the contact allows", "InGaAs₂ is an ordered crystal, which stands for the alloy with equal parts"], "caution": "Some of these results are doubtful; see the notes after them.", "electron_barrier_eV": -0.17, "hole_barrier_eV": 0.68, "hse06_band_gap_eV": 0.52, "interface_energy_J_per_m2": -0.64, "interface_energy_with_no_reservoir_J_per_m2": 0.22, "values_are": "means over the cells", "cells_without_a_result": 0, "barrier_standard_error_eV": 0.14, "barrier_standard_error_is": "from the 0.14 eV by which such a contact's cells usually scatter", "chemical_potentials_against_the_elements_eV": {"In": -0.36, "Ga": -0.49, "As": -0.36, "Sc": -0.67, "Si": -1.11}, "cells": [{"contact_face": "(10-10)", "contact_strains_percent": [6.8, 5.3], "area_angstrom2": 103.5, "formula": "As55Ga25In24Sc40Si16", "electron_barrier_eV": -0.17, "hole_barrier_eV": 0.68, "interface_energy_J_per_m2": -0.64, "rough_electron_barriers_at_the_semiconductors_upper_and_lower_faces_from_the_field_in_its_middle_eV": [-0.05, -0.28], "k_mesh": [4, 2, 1], "largest_force_eV_per_angstrom": 0.087, "relaxation_settled": true, "thickest_mixed_layer_angstrom": 3.8, "contact_atoms": 56, "contact_atoms_over_3.6_angstrom_from_the_semiconductors": 26, "structure_from_the_learned_potential": {"lattice_angstrom": [[8.308, 0.0, 0.0], [0.0, 12.462, 0.0], [3.566, -0.013, 36.914]], "species": ["Sc", "Sc", "Si", "Si", "Si", "Si", "Sc", "Sc", "As", "Sc", "Sc", "Sc", "Sc", "Sc", "Sc", "Sc", "Sc", "As", "As", "As", "As", "Ga", "As", "As", "In", "In", "In", "In", "In", "As", "As", "As", "As", "As", "In", "Ga", "Ga", "Ga", "Ga", "Ga", "Ga", "As", "As", "As", "As", "As", "As", "As", "In", "In", "In", "In", "In", "In", "As", "As", "As", "As", "As", "As", "Ga", "Ga", "Ga", "Ga", "Ga", "Ga", "As", "As", "As", "As", "As", "As", "In", "In", "In", "In", "In", "In", "As", "As", "As", "As", "As", "As", "Ga", "Ga", "Ga", "Ga", "Ga", "Ga", "As", "As", "As", "As", "As", "As", "In", "In", "In", "In", "In", "In", "As", "As", "As", "As", "As", "As", "Ga", "Ga", "Ga", "Ga", "Sc", "Ga", "As", "As", "As", "As", "Sc", "As", "Sc", "Sc", "Ga", "Sc", "Sc", "Sc", "Sc", "As", "Sc", "Sc", "Si", "Si", "Si", "Si", "Sc", "Sc", "Sc", "Sc", "Sc", "Sc", "Sc", "Sc", "Sc", "Sc", "Si", "Si", "Si", "Si", "Si", "Si", "Si", "Si", "Sc", "Sc", "Sc", "Sc", "Sc", "Sc", "Sc", "Sc"], "cartesian_positions_angstrom": [[6.156, 6.923, -15.277], [1.965, 9.897, -15.278], [0.824, 6.926, -15.226], [7.409, 3.802, -15.271], [7.333, 9.837, -15.214], [0.804, 0.5, -15.26], [2.044, 4.053, -15.254], [6.252, 0.752, -15.244], [4.04, 2.246, -14.986], [5.166, 9.723, -13.415], [2.97, 6.972, -13.481], [3.181, 12.608, -13.54], [4.971, 4.242, -13.525], [0.238, 2.301, -13.138], [-0.08, 11.473, -13.094], [-0.153, 5.361, -13.058], [-0.072, 8.408, -12.926], [5.765, 6.962, -12.651], [2.413, 9.756, -12.702], [2.322, 4.339, -12.503], [5.674, 12.286, -12.823], [4.233, 2.16, -11.595], [6.674, 3.497, -11.551], [1.502, 0.57, -11.458], [6.557, 10.228, -10.571], [1.796, 6.563, -10.676], [6.14, 5.809, -10.162], [2.133, 10.636, -10.181], [6.894, 0.899, -10.402], [3.906, 6.244, -8.9], [4.423, 2.127, -8.823], [4.382, 10.385, -8.884], [0.051, 10.393, -8.601], [-0.009, 6.213, -8.722], [1.925, 2.02, -9.304], [0.074, -0.044, -7.109], [8.23, 4.296, -7.146], [8.328, 8.284, -7.287], [4.281, 12.43, -7.409], [4.089, 4.24, -7.392], [4.178, 8.3, -7.424], [7.953, 2.106, -8.262], [6.245, -0.02, -5.899], [6.111, 4.2, -5.914], [6.223, 8.3, -5.973], [2.224, 12.45, -5.939], [2.066, 4.156, -5.936], [2.124, 8.302, -5.974], [6.231, 10.385, -4.323], [6.231, 2.077, -4.323], [6.231, 6.231, -4.323], [2.077, 10.385, -4.323], [2.077, 2.077, -4.323], [2.077, 6.231, -4.323], [0.0, 10.385, -2.726], [8.308, 2.077, -2.726], [8.308, 6.231, -2.726], [4.154, 10.385, -2.726], [4.154, 2.077, -2.726], [4.154, 6.231, -2.726], [0.0, 0.0, -1.363], [8.308, 4.154, -1.363], [8.308, 8.308, -1.363], [4.154, 12.462, -1.363], [4.154, 4.154, -1.363], [4.154, 8.308, -1.363], [6.231, 0.0, 0.0], [6.231, 4.154, 0.0], [6.231, 8.308, 0.0], [2.077, 12.462, 0.0], [2.077, 4.154, 0.0], [2.077, 8.308, 0.0], [6.231, 10.385, 1.597], [6.231, 2.077, 1.597], [6.231, 6.231, 1.597], [2.077, 10.385, 1.597], [2.077, 2.077, 1.597], [2.077, 6.231, 1.597], [0.0, 10.385, 3.195], [8.308, 2.077, 3.195], [8.308, 6.231, 3.195], [4.154, 10.385, 3.195], [4.154, 2.077, 3.195], [4.154, 6.231, 3.195], [0.0, 0.0, 4.557], [8.308, 4.154, 4.557], [8.308, 8.308, 4.557], [4.154, 12.462, 4.557], [4.154, 4.154, 4.557], [4.154, 8.308, 4.557], [6.238, -0.032, 5.964], [6.259, 4.125, 5.941], [6.244, 8.395, 5.978], [2.07, 12.363, 5.915], [2.066, 4.174, 5.861], [2.049, 8.362, 5.944], [2.176, 2.053, 7.32], [2.016, 6.241, 7.44], [6.304, 6.255, 7.446], [6.354, 2.041, 7.55], [2.036, 10.38, 7.677], [6.204, 10.442, 7.716], [4.147, 6.067, 8.921], [4.161, 1.864, 8.974], [0.243, 2.127, 9.071], [8.293, 6.453, 9.163], [4.087, 10.16, 9.349], [8.276, 10.752, 9.461], [4.079, 3.981, 10.149], [0.16, 4.256, 10.178], [3.577, 12.379, 10.4], [3.496, 7.807, 10.506], [0.763, 8.548, 10.694], [0.901, 0.373, 10.702], [6.23, 3.728, 11.338], [1.793, 4.62, 12.179], [5.381, 12.33, 12.288], [5.061, 7.099, 12.464], [7.78, 11.179, 12.55], [2.02, 9.999, 12.591], [7.5, 1.955, 12.78], [7.594, 5.637, 12.686], [7.452, 8.421, 13.063], [2.513, 0.184, 13.097], [4.665, 9.862, 13.238], [4.458, 4.387, 13.183], [2.385, 7.179, 13.249], [3.532, 2.225, 14.506], [1.416, 3.941, 14.819], [5.53, 0.365, 14.918], [0.191, 0.431, 14.905], [6.836, 3.956, 14.894], [6.749, 9.925, 15.068], [0.22, 7.001, 15.05], [5.535, 6.989, 15.062], [1.437, 9.979, 15.124], [2.473, 0.693, 16.541], [2.5, 6.898, 16.577], [4.532, 3.752, 16.532], [4.484, 9.97, 16.62], [7.644, 2.211, 17.032], [7.645, 8.436, 17.304], [7.656, 5.34, 17.203], [7.672, 11.535, 17.246], [5.126, 0.604, 17.595], [5.136, 6.896, 17.678], [1.868, 3.773, 17.549], [1.854, 9.968, 17.726], [0.993, 0.691, 18.98], [0.992, 6.862, 19.01], [6.012, 3.765, 18.964], [6.009, 10.002, 19.024], [3.508, 5.322, 19.408], [3.45, 11.533, 19.461], [3.534, 2.212, 19.429], [3.5, 8.415, 19.437], [0.389, 3.766, 19.973], [0.302, 9.963, 20.136], [6.618, 0.662, 19.974], [6.677, 6.897, 20.113]]}, "structure_relaxed_in_r2scan": {"lattice_angstrom": [[8.308, 0.0, 0.0], [0.0, 12.462, 0.0], [3.613, 0.025, 36.886]], "species": ["Sc", "Sc", "Si", "Si", "Si", "Si", "Sc", "Sc", "As", "Sc", "Sc", "Sc", "Sc", "Sc", "Sc", "Sc", "Sc", "As", "As", "As", "As", "Ga", "As", "As", "In", "In", "In", "In", "In", "As", "As", "As", "As", "As", "In", "Ga", "Ga", "Ga", "Ga", "Ga", "Ga", "As", "As", "As", "As", "As", "As", "As", "In", "In", "In", "In", "In", "In", "As", "As", "As", "As", "As", "As", "Ga", "Ga", "Ga", "Ga", "Ga", "Ga", "As", "As", "As", "As", "As", "As", "In", "In", "In", "In", "In", "In", "As", "As", "As", "As", "As", "As", "Ga", "Ga", "Ga", "Ga", "Ga", "Ga", "As", "As", "As", "As", "As", "As", "In", "In", "In", "In", "In", "In", "As", "As", "As", "As", "As", "As", "Ga", "Ga", "Ga", "Ga", "Sc", "Ga", "As", "As", "As", "As", "Sc", "As", "Sc", "Sc", "Ga", "Sc", "Sc", "Sc", "Sc", "As", "Sc", "Sc", "Si", "Si", "Si", "Si", "Sc", "Sc", "Sc", "Sc", "Sc", "Sc", "Sc", "Sc", "Sc", "Sc", "Si", "Si", "Si", "Si", "Si", "Si", "Si", "Si", "Sc", "Sc", "Sc", "Sc", "Sc", "Sc", "Sc", "Sc"], "cartesian_positions_angstrom": [[6.119, 6.943, -15.253], [1.94, 9.851, -15.25], [0.762, 6.923, -15.193], [7.317, 3.749, -15.261], [7.291, 9.788, -15.202], [0.772, 0.564, -15.258], [1.948, 3.934, -15.195], [6.183, 0.789, -15.284], [4.007, 2.252, -14.96], [5.124, 9.758, -13.407], [2.874, 6.934, -13.418], [3.122, 12.636, -13.55], [4.908, 4.212, -13.463], [0.047, 2.228, -13.103], [-0.113, 11.452, -13.15], [-0.252, 5.328, -13.122], [-0.137, 8.373, -12.883], [5.669, 6.966, -12.634], [2.355, 9.754, -12.672], [2.21, 4.258, -12.42], [5.661, 12.335, -12.877], [4.513, 2.017, -11.613], [6.662, 3.554, -11.468], [1.399, 0.483, -11.476], [6.54, 10.244, -10.531], [1.812, 6.6, -10.62], [6.143, 5.893, -10.163], [2.118, 10.662, -10.152], [6.825, 0.759, -10.147], [3.922, 6.218, -8.829], [4.348, 2.104, -8.835], [4.372, 10.377, -8.836], [0.052, 10.355, -8.56], [-0.005, 6.226, -8.685], [1.953, 2.56, -9.937], [0.147, 0.003, -7.159], [8.228, 4.257, -7.155], [8.348, 8.276, -7.255], [4.243, 12.459, -7.423], [4.108, 4.183, -7.385], [4.175, 8.291, -7.408], [8.227, 2.152, -8.373], [6.274, 0.004, -5.941], [6.124, 4.183, -5.904], [6.226, 8.301, -5.958], [2.243, 12.446, -5.908], [2.068, 4.156, -5.925], [2.135, 8.3, -5.94], [6.231, 10.385, -4.323], [6.231, 2.077, -4.323], [6.231, 6.231, -4.323], [2.077, 10.385, -4.323], [2.077, 2.077, -4.323], [2.077, 6.231, -4.323], [0.0, 10.385, -2.726], [8.308, 2.077, -2.726], [8.308, 6.231, -2.726], [4.154, 10.385, -2.726], [4.154, 2.077, -2.726], [4.154, 6.231, -2.726], [0.0, 0.0, -1.363], [8.308, 4.154, -1.363], [8.308, 8.308, -1.363], [4.154, 12.462, -1.363], [4.154, 4.154, -1.363], [4.154, 8.308, -1.363], [6.231, 0.0, 0.0], [6.231, 4.154, 0.0], [6.231, 8.308, 0.0], [2.077, 12.462, 0.0], [2.077, 4.154, 0.0], [2.077, 8.308, 0.0], [6.231, 10.385, 1.597], [6.231, 2.077, 1.597], [6.231, 6.231, 1.597], [2.077, 10.385, 1.597], [2.077, 2.077, 1.597], [2.077, 6.231, 1.597], [0.0, 10.385, 3.195], [8.308, 2.077, 3.195], [8.308, 6.231, 3.195], [4.154, 10.385, 3.195], [4.154, 2.077, 3.195], [4.154, 6.231, 3.195], [0.0, 0.0, 4.557], [8.308, 4.154, 4.557], [8.308, 8.308, 4.557], [4.154, 12.462, 4.557], [4.154, 4.154, 4.557], [4.154, 8.308, 4.557], [6.238, -0.031, 5.951], [6.257, 4.125, 5.932], [6.243, 8.394, 5.968], [2.074, 12.361, 5.906], [2.07, 4.163, 5.853], [2.052, 8.349, 5.933], [2.188, 2.048, 7.339], [2.015, 6.222, 7.446], [6.271, 6.249, 7.461], [6.354, 2.042, 7.56], [2.029, 10.366, 7.667], [6.207, 10.445, 7.718], [4.129, 6.026, 8.935], [4.177, 1.886, 8.991], [0.239, 2.122, 9.067], [8.287, 6.427, 9.131], [4.091, 10.139, 9.314], [8.284, 10.752, 9.414], [3.983, 3.971, 10.272], [0.15, 4.253, 10.198], [3.616, 12.363, 10.389], [3.488, 7.789, 10.514], [0.698, 8.537, 10.7], [0.924, 0.337, 10.684], [6.245, 3.735, 11.292], [1.762, 4.595, 12.212], [5.366, 12.341, 12.283], [5.072, 7.149, 12.47], [7.775, 11.224, 12.642], [2.0, 10.026, 12.554], [7.553, 2.08, 12.846], [7.564, 5.648, 12.664], [7.556, 8.423, 13.085], [2.517, 0.2, 13.104], [4.632, 9.847, 13.285], [4.427, 4.389, 13.148], [2.352, 7.179, 13.243], [3.508, 2.243, 14.498], [1.435, 4.029, 14.836], [5.507, 0.391, 14.911], [0.191, 0.454, 14.895], [6.813, 3.968, 14.904], [6.743, 9.944, 15.083], [0.216, 6.956, 15.076], [5.547, 7.02, 15.058], [1.431, 9.955, 15.106], [2.485, 0.698, 16.515], [2.498, 6.911, 16.582], [4.505, 3.786, 16.507], [4.477, 9.998, 16.624], [7.627, 2.223, 17.005], [7.634, 8.446, 17.349], [7.634, 5.365, 17.209], [7.69, 11.535, 17.231], [5.114, 0.581, 17.582], [5.124, 6.883, 17.67], [1.864, 3.826, 17.546], [1.844, 9.981, 17.704], [0.972, 0.71, 18.949], [0.975, 6.853, 19.022], [6.002, 3.798, 18.986], [6.007, 10.054, 19.031], [3.502, 5.349, 19.427], [3.44, 11.53, 19.463], [3.518, 2.225, 19.404], [3.502, 8.427, 19.406], [0.355, 3.794, 19.957], [0.295, 9.999, 20.113], [6.638, 0.684, 19.962], [6.672, 6.86, 20.1]]}}], "notes_on_the_results": {"notes": ["in cell 1 the two interfaces together are rich in the semiconductor's anions, as the search could choose among a face's endings and add atoms; a real contact with fewer to draw on could have another barrier", "at electron barriers under 0.17 eV the Fermi level is inside r²SCAN's own conduction band, whose electrons may hold the barrier up", "in its cell the two crystals have mixed, so the interface isn't abrupt: the barrier there is that of the mixed layer found, and not of the contact's own crystal and face, and the interface energy includes the heat of that reaction, as far as this thin cell and short search let it go", "the search could add or remove atoms at the chemical potentials given, as if from a reservoir, and the interface energy includes what that gained; had the two crystals been their only source, with pure elements left over or the alloy's proportions shifted, the same cells would give 0.22 J/m², or less if those elements reacted in turn", "along (001) this ordered alloy is a stack of pure planes, and the search tried only three of each face's four endings, so which parent compound's layer meets the contact, and a surplus of up to a plane, may come from that limit or from only a slight preference", "the calculated gap is 0.2 to 0.4 eV narrower than the measured one"]}, "run_times": ["structure search with the learned potential PET-MAD, 2 runs (155 to 160 atoms): 706 to 772 s each on 16 vCPUs (AMD EPYC).", "r²SCAN relaxation in our DFT code (160 atoms): 408 s on 16 vCPUs (Intel Xeon).", "r²SCAN single point in our DFT code (160 atoms): 202 s on 60 vCPUs (AMD EPYC)."]}